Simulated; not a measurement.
{"material": "an amorphous solid of 5.0% Ga, 20.0% Ge, 75.0% Se by atoms", "nominal_atomic_percent": {"Ga": 5.0, "Ge": 20.0, "Se": 75.0}, "how_its_cells_were_made": "A learned potential (a NEP) cooled 6 melts of about 100 atoms (starting temperature 1200 K) at 0.7 K/ps, under 0.3 GPa, and another, PET-MAD, annealed them. VASP, in r²SCAN+rVV10 without spin, then relaxed each glass's atoms and volume at 0 K. The melts were cooled under a load, which was chosen to bring six trial glasses near their measured densities. So fast a quench leaves more disorder than a real glass has, and the composition may really crystallise or unmix.", "cell": "Number 5 of 6. One cell's values scatter about the glass's.", "atoms_in_the_cell": {"Ga": 4, "Ge": 20, "Se": 74}, "structure": {"method": "A learned potential's quench, last relaxed in r²SCAN+rVV10 by our DFT code.", "cubic_cell_side_angstrom": 14.475, "positions_angstrom": {"Ga": [[10.23, 6.37, 7.81], [12.69, 9.21, 8.33], [3.41, 8.81, 4.84], [2.64, 1.77, 7.04]], "Ge": [[10.46, 3.46, 7.26], [10.22, 9.43, 5.88], [4.59, 5.0, 8.54], [12.0, 6.3, 1.36], [1.14, 4.08, 8.26], [1.36, 11.65, 6.61], [7.93, 0.8, 7.11], [14.36, 11.25, 9.78], [5.97, 7.43, 10.52], [9.3, 8.57, 9.85], [6.56, 1.27, 3.66], [2.9, 1.14, 13.78], [14.03, 13.83, 3.02], [8.54, 2.81, 1.91], [9.53, 0.35, 10.81], [11.36, 13.26, 12.83], [3.07, 7.35, 1.41], [14.09, 5.3, 13.44], [5.74, 9.58, 2.83], [9.06, 10.63, 2.7]], "Se": [[5.2, 6.27, 1.5], [3.04, 13.65, 0.73], [8.87, 4.58, 8.57], [12.02, 0.45, 3.66], [0.09, 7.68, 13.48], [9.58, 1.83, 5.8], [1.39, 3.52, 5.94], [10.8, 3.14, 2.61], [5.45, 9.74, 10.91], [12.84, 3.01, 10.17], [3.8, 0.52, 11.64], [10.46, 12.18, 3.82], [9.04, 10.75, 10.74], [10.2, 5.45, 2.67], [9.13, 8.59, 3.93], [2.44, 7.58, 13.6], [13.46, 2.18, 4.61], [11.83, 14.27, 0.44], [2.48, 6.0, 8.57], [5.18, 13.27, 12.46], [12.27, 9.84, 0.98], [7.1, 14.0, 5.27], [3.22, 6.42, 4.72], [14.19, 13.81, 0.59], [2.85, 12.85, 5.18], [5.75, 7.05, 8.18], [11.91, 5.09, 12.48], [8.17, 4.1, 14.41], [13.68, 4.62, 1.22], [12.64, 8.23, 2.61], [9.7, 11.75, 5.98], [8.7, 2.57, 11.13], [13.66, 4.97, 9.23], [11.37, 7.08, 13.64], [12.39, 8.6, 6.03], [7.29, 10.22, 12.25], [14.43, 11.92, 12.09], [4.36, 2.82, 0.15], [1.6, 12.57, 8.8], [3.34, 9.62, 2.42], [5.42, 4.05, 10.55], [5.74, 9.31, 5.14], [1.73, 9.33, 6.39], [1.67, 6.23, 2.97], [7.28, 2.44, 13.01], [7.12, 3.56, 3.69], [8.21, 6.95, 11.14], [0.26, 8.94, 9.53], [4.94, 3.26, 6.85], [8.46, 13.75, 8.89], [8.66, 8.34, 7.45], [13.6, 12.04, 5.9], [1.86, 2.1, 9.27], [6.9, 11.55, 2.18], [4.66, 5.91, 11.78], [14.22, 11.58, 3.66], [3.5, 12.05, 13.51], [11.91, 0.04, 10.89], [12.29, 11.08, 12.57], [11.42, 7.53, 9.68], [11.48, 5.28, 6.14], [4.18, 1.13, 3.52], [3.53, 3.04, 2.33], [11.9, 1.9, 8.3], [3.87, 14.19, 6.81], [0.65, 1.92, 13.6], [8.99, 13.5, 12.73], [6.14, 1.83, 8.34], [12.18, 11.5, 8.84], [1.23, 3.94, 12.4], [0.89, 0.71, 4.44], [7.75, 0.59, 1.7], [9.92, 10.09, 0.56], [6.56, 8.14, 1.13]]}}, "density": {"method": "The volume that VASP's r²SCAN+rVV10 gave after the learned potential's quench.", "known_error": "It was about 4% under the measured density in 32 chalcogenide glasses and films.", "g_per_cm3": 4.15}, "thermal_conductivity": {"method": "Calculated by the harmonic theory of Allen and Feldman, in r²SCAN+rVV10 without spin, by our plane-wave PAW DFT code. That relaxed the cell's atoms again at its volume, to 0.003 eV/Å, and found its force constants by perturbation theory, at 420 eV and Γ. They were interpolated to 4×4×4 wavevectors, with the long-ranged forces of the Born charges. A mode's diffusivity sums its couplings to the others by the heat flux, and we gave that sum's delta function a Gaussian's standard deviation of 0.4 meV, which is four spacings of the lower half of the modes. The modes have Bose–Einstein statistics, and the structure is frozen at every temperature. Anharmonicity, the long free paths of sound waves, any electrons' heat and a film's interfaces are left out.", "known_error": "It usually reads low, and it failed its check on changes. For about 35 chalcogenide glasses and films at room temperature, it gave a median of about 0.75 of the measured value, and 0.6 to 1.15 for eight in ten. Most bulk selenides read about 0.7, as did Ge₂Sb₂Te₅, the best-measured film, while one laboratory's films and two Te-rich glasses mostly read high. It followed the changes among bulk Ge–Ga–Se glasses, but among like tellurides it did worse than assuming none. Other temperatures are unchecked, and many such glasses soften or crystallise below 600 K.", "at_300_k_w_per_m_k": 0.14, "along_x_y_and_z_at_300_k_w_per_m_k": [0.146, 0.122, 0.151], "by_temperature_w_per_m_k": {"100 K": 0.125, "150 K": 0.133, "200 K": 0.137, "250 K": 0.139, "300 K": 0.14, "400 K": 0.141, "500 K": 0.141, "600 K": 0.142}}, "dielectric_response": {"method": "Perturbation theory in r²SCAN+rVV10 by our DFT code, on one shifted k-point, with the ions' part from the harmonic modes at Γ. One soft mode can dominate that part in a cell.", "known_error": "These weren't checked against measurements, and defect levels in a quenched cell's gap can inflate them. In 99 chalcogenide cells the electronic constant was a median 6% above that of a method in VASP, and the static one 9%.", "electronic_dielectric_constant": 6.34, "static_dielectric_constant": 8.68, "mean_born_charges_e": {"Ga": 2.22, "Ge": 2.34, "Se": -0.75}}, "run_times": ["r²SCAN+rVV10 relaxation, perturbation theory with a field and Allen–Feldman sums in our DFT code (98 atoms): 3,003 s on 16 vCPUs (AMD EPYC)."]}